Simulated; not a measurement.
{"formula": "Rh2PdZn3", "space_group": "Cmmm", "property": "relaxed structure and formation energy", "method": {"name": "r²SCAN", "program": "dft", "known_error": "On alloys and other crystals with few anions or none in our tests, it missed measured formation enthalpies by 0.05 eV per atom and volumes by 1.5% on average. Its competing phases and elements may have used any of our builds. Put on one zero, their energies agreed within 0.13 meV per atom in nine of ten, but about one magnetic run in fifty ended in another state."}, "notes": ["A learned potential took the relaxation's first steps, and DFT finished it. No distortion of lower symmetry was looked for, except any that an order of spins or orbitals brings, so the crystal may be unstable against one.", "The hull is built from a list of measured and predicted phases of these elements, in the same method. Most of those were relaxed by a learned potential and then loosely by DFT, which in a few left the potential's cell as it was.", "In our tests the cohesive energies of 22 transition metals missed by 0.4 eV per atom on average, and a compound carries its elements' errors in proportion.", "The states at the Fermi level are averaged over about 0.1 eV.", "A label such as Zn1 counts that element's sites, in the structure's order.", "The formation energy is relative to fcc Rh, fcc Pd (ferromagnetic in r²SCAN, unlike the real metal; the moments lower that metal by about 10 meV per Pd atom) and hcp Zn."], "values": {"formation_energy_eV_per_atom": -0.52, "energy_above_hull_meV_per_atom": 1, "cohesive_energy_eV_per_atom": 3.75, "band_gap_eV": 0.0, "states_at_fermi_level_per_eV_per_atom": 0.38, "unenhanced_sommerfeld_coefficient_mJ_per_K2_per_mol_of_atoms": 0.9, "density_g_per_cm3": 10.45, "volume_Å3_per_atom": 13.46, "magnetic_order": "none", "dimensions_of_bonding": 3, "is_polar": false, "nearest_neighbours_Å": {"Rh–Zn": 2.58, "Pd–Zn": 2.6}, "neighbours": {"Rh": "8 Zn (4 at 2.58 and 4 at 2.60 Å), 2 Pd at 2.97 Å and 4 Rh (2 at 3.01 and 2 at 3.02 Å)", "Pd": "8 Zn (4 at 2.60 and 4 at 2.62 Å), 4 Rh at 2.97 Å and 2 Pd at 3.02 Å", "Zn1": "4 Rh at 2.58 Å, 4 Pd at 2.60 Å and 6 Zn (4 at 3.01 and 2 at 3.02 Å)", "Zn2": "6 Rh (2 at 2.58 and 4 at 2.60 Å), 2 Pd at 2.62 Å and 6 Zn (2 at 2.94, 2 at 3.01 and 2 at 3.02 Å)"}, "lowest_mixture_of_other_formulas": [{"formula": "Rh3PdZn4", "space_group": "I4/mmm", "share_of_atoms": 0.667, "formation_energy_eV_per_atom": -0.501, "structure_is_by_analogy": true}, {"formula": "RhPdZn2", "space_group": "P4/mmm", "share_of_atoms": 0.333, "formation_energy_eV_per_atom": -0.563, "structure_is_from": "OQMD"}], "energy_above_that_mixture_meV_per_atom": 1}, "structure": {"cell": {"a": 4.22, "b": 12.66, "c": 3.024}, "sites": [["Rh", "4i", 0, 0.3349, 0], ["Pd", "2a", 0, 0, 0], ["Zn", "2c", 0.5, 0, 0.5], ["Zn", "4j", 0, 0.1694, 0.5]], "relaxed_in": "r²SCAN", "before_relaxation": {"source": "a calculated one from the Alexandria database", "space_group": "Cmmm", "cell": {"a": 4.27, "b": 12.811, "c": 3.066}, "sites": [["Rh", "4i", 0, 0.335, 0], ["Pd", "2a", 0, 0, 0], ["Zn", "2c", 0.5, 0, 0.5], ["Zn", "4j", 0, 0.1694, 0.5]]}}, "notes_on_the_results": {"notes": ["Another structure of this formula, one from Alexandria in space group P4/mmm, lies 3 meV per atom above the crystal, which counts as a tie, and has nearly the same volume.", "The relaxed crystal is itself among the listed phases, one from Alexandria.", "No lower state came from starting with parallel spins."]}, "run_times": {"relaxation_and_ground_state": ["The learned potential PET-MAD, first guess at the structure, which DFT may not use (6 atoms): 16 s on 4 vCPUs (AMD EPYC).", "r²SCAN single point, 5 runs (6 atoms): from 6 s (384 k-points, light settings) to 14 s (1,080 k-points) on 4 vCPUs (AMD EPYC), summing to 50 s.", "r²SCAN relaxation (6 atoms, 432 k-points, 4 steps): 12 s on 4 vCPUs (AMD EPYC).", "r²SCAN single point with band energies (6 atoms, 560 k-points, bands at 415 k-points): 6 s on 16 vCPUs (AMD EPYC).", "Together these used 6.8 vCPU-minutes."]}}